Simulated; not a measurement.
{"formula": "Ca7NbSi4O17F", "space_group": "Pc", "property": "point defect", "of": {"defect": "F vacancy"}, "method": {"name": "DD-RSH-CAM supercell at one k-point, with the atoms held where r²SCAN left them after a search in PBEsol, and corrected for its size", "program": "VASP 6.6.1, with our DFT code for the band gap and the permittivities, and pydefect 0.10.1 for the correction", "known_error": "Seven anion vacancies' levels were 0.2 eV from measured ones on average."}, "notes": ["Charges from +1 to −1 were calculated, in a supercell of 120 atoms whose images lie 10.9 Å apart. There, at one mean-value k-point, away from Γ, VASP relaxed six defect structures with PBEsol, and then, with r²SCAN, the best at each charge that the defect held. A relaxation stops, often at its first step in the second functional, once it is predicted to gain under 4 meV more in the first or 8 meV in the second, and that gain is counted. One that runs out of steps may have up to 50 meV left. The size correction (after Kumagai and Oba) uses a static permittivity of 9.5 to 13.3 by axis.", "VASP then ran DD-RSH-CAM on three of the defect's structures and on the perfect cell, with the atoms held. Those are the states that were stable in r²SCAN or might become so, and the hybrid hasn't tested any other charge. The valence-band top is the perfect cell's highest level, moved by r²SCAN's step from its k-point to the true top, and the gap of 7.9 eV is DD-RSH-CAM's by our DFT code. DD-RSH-CAM's share of exact exchange falls from 100% at short range to 34% at long range, which is the inverse of the crystal's electronic permittivity, and is half way between at 0.3 Å. Where a band edge is made of d levels whose shell isn't full, DD-RSH-CAM's gap can be far too wide: by 1 to 3 eV in the monoxides from MnO to NiO (Liu et al., 2020, J. Phys.: Condens. Matter 32, 015502). In our tests it is 0.7 eV too wide in TiO₂, whose shell is empty, and in LiCoO₂, whose cobalt has no moment, it is 6.5 eV where HSE06 gives 4.2.", "The remaining notes are on the crystal's structure and ground state.", "In a wide-gap oxide of Ti, V, Nb, Ta, Mo or W, the gap in r²SCAN is typically 0 to 15% below the measured edge of absorption, by our tests."], "caution": "Some of these results are doubtful; see the notes after them.", "structure": {"cell": {"a": 7.382, "b": 10.436, "c": 10.824, "beta": 109.7}, "sites": [["Ca", "2a", 0, 0.1197, 0], ["Ca", "2a", 0.1358, 0.3345, 0.7345], ["Ca", "2a", 0.2054, 0.1479, 0.3773], ["Ca", "2a", 0.3299, 0.3643, 0.152], ["Ca", "2a", 0.5132, 0.1294, 0.9783], ["Ca", "2a", 0.647, 0.3466, 0.7478], ["Ca", "2a", 0.7135, 0.1677, 0.3908], ["Nb", "2a", 0.8258, 0.3603, 0.1271], ["Si", "2a", 0.0321, 0.4321, 0.4495], ["Si", "2a", 0.3347, 0.0535, 0.6924], ["Si", "2a", 0.4492, 0.4458, 0.4323], ["Si", "2a", 0.8959, 0.0581, 0.7018], ["O", "2a", 0.0158, 0.2805, 0.4687], ["O", "2a", 0.0565, 0.2629, 0.1862], ["O", "2a", 0.1131, 0.0306, 0.6942], ["O", "2a", 0.2602, 0.4733, 0.4776], ["O", "2a", 0.3155, 0.002, 0.5481], ["O", "2a", 0.3912, 0.2021, 0.727], ["O", "2a", 0.4181, 0.4694, 0.8011], ["O", "2a", 0.4561, 0.0348, 0.3138], ["O", "2a", 0.4541, 0.2974, 0.3941], ["O", "2a", 0.6244, 0.4877, 0.5627], ["O", "2a", 0.6418, 0.271, 0.1788], ["O", "2a", 0.7518, 0.2797, 0.9635], ["O", "2a", 0.7622, 0.0058, 0.5608], ["O", "2a", 0.8745, 0.2091, 0.7253], ["O", "2a", 0.9067, 0.4871, 0.3052], ["O", "2a", 0.9031, 0.0236, 0.3302], ["O", "2a", 1.0053, 0.4953, 0.0756], ["F", "2a", 0.233, 0.2528, 0.9564]], "relaxed_in": "r²SCAN", "starting_structure": "a measured one from the Crystallography Open Database"}, "values": {"stable_charges": null, "transition_levels": null}, "ground_state": {"method": "r²SCAN", "program": "our DFT code", "energy_above_hull_meV_per_atom": 0, "magnetic_order": "none"}, "notes_on_the_results": {"notes": ["Its levels in DD-RSH-CAM aren't settled, since at a charge of −1 a carrier has a wide orbital, which in so small a cell gains up to 0.5 eV too much by exchange with itself.", "Counting from the valence-band top, the study from r²SCAN's energies, in HSE06's gap of 5.6 eV, has (+1/0) at 4.50 eV. That puts (+1/0) 1.08 eV below HSE06's conduction-band bottom.", "These further numbers aren't settled. By DD-RSH-CAM's own states, at +1, 0 and −1, (+1/0) lies 1.87 eV below the conduction-band bottom, and (0/−1) lies 0.23 eV below the conduction-band bottom. The energy of so spread an electron depends on the cell. At its one k-point, the perfect crystal's lowest empty level lies 0.00 eV above the conduction-band bottom, and the electron gains up to 0.51 eV by exchange with itself."]}, "run_times": {"this_property": ["Our DFT code, r²SCAN DFPT permittivity and Born charges with their ground state (60 atoms, 20 k-points, further k-points of its own for the field's response): 49 s on 16 vCPUs (AMD EPYC).", "Our DFT code, RPA@r²SCAN dielectric matrix at one q-point with its ground state (60 atoms, 2 k-points, 3,275 empty bands, 100 eV screening cutoff): 6.8 min on 16 vCPUs (AMD EPYC).", "Our DFT code, DD-RSH-CAM single point (60 atoms, 6 k-points): 8.6 min on 16 vCPUs (AMD EPYC).", "Our DFT code, DD-RSH-CAM's screened stand-in single point with band energies (60 atoms, 6 k-points, bands at 3 k-points): 11 min on 16 vCPUs (AMD EPYC).", "Our DFT code, r²SCAN single point (60 atoms, 20 k-points): 20 s on 16 vCPUs (AMD EPYC).", "Our DFT code, HSE06 single point with band energies (60 atoms, 6 k-points, bands at 3 k-points): 11 min on 16 vCPUs (AMD EPYC).", "Our DFT code, r²SCAN single point with band energies (60 atoms, 36 k-points, bands at 4 k-points): 36 s on 16 vCPUs (AMD EPYC).", "Our DFT code, r²SCAN DFPT Γ-point phonons, permittivity and Born charges with their ground state (60 atoms, 20 k-points, further k-points of its own for the field's response): 9.6 min on 16 vCPUs (AMD EPYC).", "pydefect, finite-size charge corrections, 7 runs: 2 to 4 s each on 4 vCPUs, summing to 20 s.", "Its runs, timed or not, include those on the perfect crystal, and the semilocal search for the defect's structures."]}}